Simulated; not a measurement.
{"formula": "SrFe2As2", "space_group": "I4/mmm", "property": "surface energy and work function", "of": {"face": "(1 0 1)", "termination": "As, with Fe at 0.42 Å beneath it as cut"}, "method": {"name": "r²SCAN on a slab", "program": "dft", "known_error": "In our r²SCAN tests on four faces of Fe and Ni, work functions were 0.25 to 1.0 eV too low, and Fe's mean surface energy matched measurement; other magnets' are untested."}, "notes": ["The slab was started in the crystal's magnetic order, and no other was tried at the face.", "The surface stress is rough: in our test on one face of a metal, it went from 0.8 to 1.9 N/m with the mesh and the thickness.", "The moments are sizes, for each element's outermost atoms, however deep those lie. Each is within a sphere whose radius is about 0.4 of its atom's shortest bond, so a change in that bond at the face changes the value by that alone.", "The cut breaks 15.2 Sr–As (3.27 to 3.36 Å), 7.6 Fe–As (2.43 Å) and 7.6 Fe–Fe (2.75 to 2.87 Å) bonds per nm², for the two new faces together.", "The slab is bare and stoichiometric. A learned potential (PET-OMat) chose its cut and starting positions, from which r²SCAN relaxed it. A reconstruction may have been missed, and no other thickness was tried.", "The remaining notes are on the crystal's structure and ground state.", "In square sheets of Fe in tetrahedra, r²SCAN gives moments that are too large, and often a gap. Real crystals with such sheets are mostly metals, with smaller moments or, as in FeSe and LiFeAs, no magnetic order.", "r²SCAN can give a metal moments that are too large, or that the real one lacks, and can choose the wrong order."], "caution": "The crystal's structure or ground state is in some doubt; see the notes after the results.", "structure": {"cell": {"a": 3.973, "c": 12.663}, "sites": [["Sr", "2a", 0, 0, 0], ["Fe", "4d", 0, 0.5, 0.25], ["As", "4e", 0, 0, 0.3611]], "relaxed_in": "r²SCAN", "starting_structure": "a measured one from the Crystallography Open Database", "slab": {"atoms": 30, "thickness_A": 11.4, "surface_cell": {"a": 6.95, "b": 7.95, "gamma": 72.7}}}, "values": {"surface_energy_J_per_m2": 0.96, "work_function_eV": 4.59, "tensile_surface_stress_averaged_over_directions_N_per_m": 0.1, "outer_atoms_move_out_from_slab_middle_A": {"As": 0.04}, "moment_within_spheres_of_topmost_atoms_μB": {"Fe": 2.85}, "their_moment_within_spheres_in_the_crystal_μB": {"Fe": 2.86}}, "ground_state": {"method": "r²SCAN", "program": "dft", "energy_above_hull_meV_per_atom": 0, "magnetic_order": "antiferromagnetic"}, "notes_on_the_results": {"notes": ["Another cut of this face gives 1.0 J/m².", "The remaining notes are on the crystal's structure and ground state.", "In its magnetic order, a distortion strains the crystal by up to 2.1%, which is averaged out in the structure that is given."]}, "run_times": {"this_property": ["The learned potential PET-OMat, first guess at the structure, which DFT may not use (10 atoms): 15 s on 4 vCPUs (Intel Xeon).", "The learned potential PET-OMat, screening and relaxations of candidate slabs, 3 runs (at most 96 atoms): from 72 s (1 face) to 4.1 min (12 faces) on 16 vCPUs, summing to 6.8 min.", "r²SCAN relaxation in a fixed cell, 4 runs (spin-polarised, cell with vacuum): from 40 s (20 atoms, 49 k-points, 5 steps) to 4.1 min (30 atoms, 30 k-points, 7 steps) on 16 vCPUs, summing to 7.6 min.", "r²SCAN single point, 7 runs (spin-polarised): from 28 s (10 atoms, 1,100 k-points) to 2.0 min (30 atoms, 56 k-points, cell with vacuum) on 16 vCPUs (AMD EPYC), summing to 7.0 min.", "r²SCAN single point with band energies (20 atoms, 100 k-points, bands at 28 k-points, spin-polarised, cell with vacuum): 95 s on 16 vCPUs (AMD EPYC).", "Together these used 6.1 vCPU-hours.", "These runs were for 4 cuts of its faces together."]}}